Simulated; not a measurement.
{"formula": "Rb3LaPm2O6", "space_group": "C2/m", "property": "refractive index and optical absorption", "method": {"name": "r²SCAN by independent particles, moved to HSE06's gap, without excitons, local fields, phonons or spin–orbit coupling", "program": "our DFT code", "known_error": "We have no test with 4f electrons held in the core, and in our tests on 54 other crystals with direct gaps over 1.2 eV, it missed the refractive index measured below the gap by 3% on average."}, "notes": ["The 4f electrons of Pm are held in the core, so every transition from or to them is missing, and the real crystal can absorb light below these onsets. r²SCAN misplaces the f levels of La, so the transitions from or to them are unreliable.", "Coordinates of k are in the reciprocal axes of the conventional cell.", "The remaining notes are on the crystal's structure and ground state.", "Pm is calculated as trivalent, with its 4f electrons held in the core, so their moment and levels are left out. Its PAW file is pslibrary's, regenerated with an added f projector that was set by agreement with VASP.", "The gap in r²SCAN is usually too narrow, but the 4f levels that are left out, above all Pr's and Tb's, can really lie inside a wide gap, and make the real one narrower still."], "structure": {"cell": {"a": 6.328, "b": 10.96, "c": 6.878, "beta": 107.86}, "sites": [["Rb", "2a", 0, 0, 0], ["Rb", "4g", 0, 0.3327, 0], ["La", "2d", 0, 0.5, 0.5], ["Pm", "4h", 0, 0.1666, 0.5], ["O", "4i", 0.2207, 0, 0.6816], ["O", "8j", 0.2305, 0.3301, 0.6816]], "relaxed_in": "r²SCAN", "starting_structure": "a calculated one from the Alexandria database"}, "values": {"refractive_index_at_long_wavelengths": 1.85, "electronic_permittivity": 3.43, "refractive_index_at_589_nm": 1.88, "refractive_index_at_589_nm_by_polarisation": {"perpendicular to the ab plane": 1.83, "along a": 1.91, "along b": 1.91}, "birefringence_at_long_wavelengths": 0.08, "birefringence_at_589_nm": 0.087, "abbe_number": 36, "onset_of_direct_absorption_at_1_per_μm_eV": 4.92, "onset_above_band_gap_eV": 0.06, "onset_of_direct_absorption_at_10_per_μm_eV": 5.38, "direct_absorption_at_589_nm_per_μm": 0, "efficiency_of_an_ideal_solar_cell_0.5_μm_thick_by_direct_absorption_percent": 0.0}, "ground_state": {"method": "r²SCAN", "program": "our DFT code", "energy_above_hull_meV_per_atom": 1, "magnetic_order_without_4f_moments": "none"}, "notes_on_the_results": {"notes": ["Every transition is moved up by 0.99 eV, which makes the least direct gap 4.91 eV, as in HSE06. The band gap in HSE06 is 4.86 eV, and without phonons nothing is absorbed between the two.", "The transition across r²SCAN's least direct gap, at the zone-boundary point k = (0.5, 0.5, −0.5), is weak: its Kane energy 2|p|²/m is 0.55 eV, as a mean over polarisations. The first transition at that point whose mean Kane energy is 1 eV or more lies 2.62 eV higher.", "Some polarisation reaches 1 per μm at 4.91 eV, and at 4.99 eV all of them do, a spread of 0.09 eV. The first polarisation lies along b and the last perpendicular to the ab plane, 90° apart.", "Up to 12 eV, the mean ε₂, smoothed by 0.1 eV, has peaks of 3.8 at 7.5 eV and 5.0 at 9.8 eV.", "The onsets share the error of HSE06's gap. In our tests on crystals other than halides to which it gave 4 to 6 eV, HSE06 missed 14 measured band gaps by 0.4 eV on average, nearly always too narrow, and 28 edges of absorption by as much, either way."]}, "run_times": {"this_property": ["Our DFT code, HSE06 single point with band energies (12 atoms, 3×3×3 k-mesh, bands at 6 k-points): 1.9 min on 16 vCPUs (Intel Xeon).", "Our DFT code, r²SCAN single point with independent-particle optics (12 atoms, 84 k-points, 115 bands, k·p interpolation between the k-points): 73 s on 4 vCPUs (Intel Xeon).", "Our DFT code, r²SCAN single point with independent-particle optics (12 atoms, 84 k-points, 1 k-point for the optics, 47 empty bands): 26 s on 4 vCPUs (Intel Xeon).", "Together these used 37 vCPU-minutes."]}}